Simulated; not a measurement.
{"title": "HCl breaking the Si–Si dimer bond of (*Si)₂(*SiH)Si(CH₃), on Si(100)-(2×1), with one H on each dimer atom", "sort": "cleavage of a dimer bond", "process": "chemical etching, by neutral molecules or atoms in a vacuum, with no ions, light or solvent", "equation": "(*Si)₂(*SiH)Si(CH₃) + HCl(g) → (*Si)₂SiCl(CH₃) + *SiH₂", "notation": "A star marks an atom that is bound to the rest of the solid, a dot a dangling bond, and (g) one molecule or atom in the gas.", "surface": "Si(100)-(2×1), with one H on each dimer atom. On the reacting Si atom, CH₃ took the place of H.", "molecules": ["HCl, hydrogen chloride"], "series": [{"series": "A molecule breaks one of a surface atom's bonds (the proton's relay: none; the surface: Si(100)-(2×1), with one H on each dimer atom; the site: 1; the bond: to *SiH (a dimer bond); the atom's end groups: (CH₃); the atom's bonds to the solid: 3)", "what_changes": "the etchant", "here": "HCl"}, {"series": "A molecule breaks one of a surface atom's bonds (the etchant: HCl; the proton's relay: none; the surface: Si(100)-(2×1), with one H on each dimer atom; the site: 1; the bond: to *SiH (a dimer bond); the atom's bonds to the solid: 3)", "what_changes": "the atom's end groups", "here": "(CH₃)"}, {"series": "A molecule breaks one of a surface atom's bonds (the etchant: HCl; the proton's relay: none; the atom's end groups: (CH₃); the atom's bonds to the solid: 3; the kind of bond: one to the solid)", "what_changes": "the surface and its site", "here": "Si(100)-(2×1), with one H on each dimer atom; site 1; (*Si)₂(*SiH)Si(CH₃); bond to *SiH (a dimer bond)"}], "method": {"slab": "The slab was cut from the bulk crystal, with 7 atomic layers and an H-capped back. The lowest 2 layers and their H are held. For this record DFT relaxed all but the 32 held atoms of the slab's 83 (Si₅₆CH₂₆), in a periodic cell of 10.87 by 10.87 Å at 90° (1.18 nm²) that is 27.5 Å high. The cell's sides and the held atoms' places were set beforehand, with our DFT code, another plane-wave PAW code.", "dft": "Plane-wave PAW DFT in VASP 6.6.1, with a cutoff of 500 eV, a 2×2 mesh of k-points shifted from Γ by 0.5 and 0.5 of a step, Gaussian smearing of 0.01 eV and a dipole correction. Each gas is one molecule in a box, at the same cutoff. The PAW datasets are VASP's C_GW_new, Cl_h, H_GW and Si, whose projectors are applied in real space on slabs. Structures were converged on r²SCAN+rVV10's own forces, to 0.03 eV/Å unless a doubt says otherwise, by our optimiser, in which a learned potential only chooses the next point. Each energy is then a single point from a fresh start, with its total moment held at a whole number. Where a closed shell on a slab had orbitals that polarise easily, or a narrow gap, a start with opposed moments was tried too, and a triplet if that won, if the gap was narrow or, in r²SCAN+rVV10, if one atom had filled and empty levels close together. A molecule with a small gap was tried at other total moments. Other methods began from r²SCAN+rVV10's moments, and on a slab kept an open shell's total. The lowest state is given, and that search can miss a lower one. The values in HSE06-D3(BJ), rev-vdW-DF2 and RPBE are such single points on r²SCAN+rVV10's structures, and not those methods' own minima or saddles. RPBE has no dispersion term, so can put a state that dispersion binds, as it does a large adsorbed molecule, far too high. Short launches in RPBE start each run, seed its spins, and print the charges of r²SCAN+rVV10's orbitals, which they then hold still. Their energies and forces, of which VASP can warn, aren't used. HSE06's exact exchange is on VASP's coarser grid (PRECFOCK = Fast), which by an estimate puts about 1% of such cases off by 0.02 to 0.05 eV, or over 10% of a small value.", "search": "Paths were searched with the potential PET-MAD (PET-MAD-S 1.6, learned from r²SCAN without spin), with D3(BJ) added. From 1 choice of reacting atoms it relaxed 100 poses with the bonds half made, tried to climb from 6 of them to saddles, and drove the bonds from 10 other starts, and found 8 paths, repeats included. One of the lowest paths was then tried in DFT. Each saddle has a negative curvature in DFT, and was followed down on both sides. A lower path, or another reaction altogether, may exist. Any barrier between the gas and the path's start wasn't searched for in DFT. Beside those counts, a second search from 25 new starts, with another learned potential, offered DFT no further path. The lowest product was also sought by a second search, from new starts.", "clusters": "A value “on a cluster” is the slab's in HSE06-D3(BJ), plus the named method's less HSE06-D3(BJ)'s on CH17ClSi9, which is cut from each structure around the reacting atoms, with H on its 12 cut bonds. A gas is its own cluster. Those runs are PySCF's, all-electron and scalar-relativistic (X2C), with density fitting and no counterpoise correction. The functionals are in x2c-TZVPPall with added diffuse functions, and the VV10 and rVV10 terms are evaluated on densities that were converged without them. Whatever the cluster leaves out, such as most of a molecule's binding by dispersion, stays the hybrid's. As a test of the cut, the change from r²SCAN+rVV10 to HSE06-D3(BJ) in the barrier differs by 0.01 eV between cluster and slab, or 1% of that value. In six steps of deposition, ωB97M-V's values on a cluster lay a mean 0.07 eV (6%) from its values on the whole slab in our DFT code, mostly binding more, and 0.19 eV (25%) for one adsorption.", "zero_point_terms": "They are harmonic, from the vibrations of 13 atoms at and around the reacting bonds, with all the others held. DFT's are from central differences of 0.03 Å, which soften the turning of an X–H, so that a free H₂'s or HF's reads up to about 200i cm⁻¹. "}, "known_errors": ["Where 17 saddles from the same search were set against experiments, mostly for small molecules on silicon and metals, r²SCAN+rVV10's energy from the gas was off by 0.38 eV on average (70% of their mean size), and too low in 16. Against seven measured activation energies of eliminations from silanes, halodisilanes and germanes in the gas, r²SCAN+rVV10 with zero-point terms was off by 0.18 eV on average (8%), and missed our mark on the changes between like reactions (0.28 eV off, or about 100% of their mean size). On those molecules ωB97M-V (7%) and CCSD(T) (5%) met our marks. The highest step of one atom's removal didn't predict the measured activation energies of eight whole etches of Si and SiO₂, and missed our mark. Three of those, all by halogens or their atoms, had a stage for which no path to a stable product was found, and the other five were off by 0.8 eV on average (about 80%). These checks, and any counts of repeated searches, are from calculations in our DFT code, another code. The quickest 26 of 28 steps that were searched afresh in both codes had the same sort of outcome, though in one a search found only a part of the path. Their r²SCAN+rVV10 barriers and other energies differed by a mean 0.018 eV (under 2%), and by at most 0.05 eV but for two reaction energies (0.13 and 0.28 eV), whose searches probably found different products. The other 2 weren't compared.", "In a random 44 steps with a whole barrier, a harder search from another seed moved that by a mean 0.04 eV (3%), and lowered no highest saddle by over 0.05 eV, but in two it found only a barrier 0.3 or 0.5 eV (5 or 48%) higher. Of eight with a partial or stray path, it lowered one by 1.05 eV (75% of those barriers' mean). Of 11 with no barrier, it gave a saddle in one. ", "Energies are electronic ones, extrapolated to no smearing, with no zero-point, thermal or entropy terms and no spin–orbit coupling. They hold for this slab and coverage, and the slab's size wasn't varied for this case."], "doubts": ["This is the flat monohydride, whereas a wafer that was last cleaned in HF is rougher and richer in H."], "reacting_bonds": {"mechanism_searched": "The reacting Si atom gains Cl, and the Si atom from which it parts gains H.", "site_and_mechanism": "directly", "bonds_to_form": ["Si49–Cl84", "Si52–H85"], "bonds_to_break": ["Cl84–H85", "Si49–Si52"]}, "outcome": "One saddle was found on the path.", "values": [{"quantity": "barrier", "definition": "The energy of the saddle less that of the path's start.", "eV": {"r²SCAN+rVV10": 1.21, "HSE06-D3(BJ)": 1.35, "rev-vdW-DF2": 1.12, "RPBE": 1.5, "ωB97M-V on a cluster": 1.42}, "agreement": "The slab's 3 methods with dispersion span 0.23 eV, or 19% of r²SCAN+rVV10's value.", "zero_point_term_to_add_eV": {"r²SCAN+rVV10": -0.05}}, {"quantity": "saddle's energy from the gas", "definition": "The energy of the saddle less that of the reactants apart. It's negative where the saddle lies below the gas's level.", "eV": {"r²SCAN+rVV10": 1.05, "HSE06-D3(BJ)": 1.17, "rev-vdW-DF2": 0.96, "RPBE": 1.56, "ωB97M-V on a cluster": 1.28}, "agreement": "The slab's 3 methods with dispersion agree on the sign, and span 0.21 eV, or 20% of r²SCAN+rVV10's value. RPBE, without dispersion, has the same sign as r²SCAN+rVV10.", "zero_point_term_to_add_eV": {"r²SCAN+rVV10": -0.02}}, {"quantity": "reverse barrier", "definition": "The energy of the saddle less that of the path's end.", "eV": {"r²SCAN+rVV10": 1.74, "HSE06-D3(BJ)": 1.85, "rev-vdW-DF2": 1.59, "RPBE": 1.47, "ωB97M-V on a cluster": 2.1}, "agreement": "The slab's 3 methods with dispersion span 0.26 eV, or 15% of r²SCAN+rVV10's value.", "zero_point_term_to_add_eV": {"r²SCAN+rVV10": -0.1}}, {"quantity": "largest rise", "definition": "Each method's own largest rise from one state to a later one, between the reactants and the products, among the states that it calculated. In r²SCAN+rVV10 it's from the path's start to the saddle.", "eV": {"r²SCAN+rVV10": 1.21, "HSE06-D3(BJ)": 1.35, "rev-vdW-DF2": 1.12, "RPBE": 1.56, "ωB97M-V on a cluster": 1.42}, "agreement": "The slab's 3 methods with dispersion span 0.23 eV, or 19% of r²SCAN+rVV10's value.", "zero_point_term_to_add_eV": {"r²SCAN+rVV10": -0.05}}, {"quantity": "adsorption energy", "definition": "The energy of the path's start less that of the reactants apart. It's negative where the gas binds, before it reacts. Only places near the reacting sites were searched.", "eV": {"r²SCAN+rVV10": -0.16, "HSE06-D3(BJ)": -0.18, "rev-vdW-DF2": -0.16, "RPBE": 0.06, "ωB97M-V on a cluster": -0.14}, "agreement": "The slab's 3 methods with dispersion agree on the sign, and span 0.02 eV, or 12% of r²SCAN+rVV10's value. RPBE, without dispersion, has the opposite sign to r²SCAN+rVV10.", "zero_point_term_to_add_eV": {"r²SCAN+rVV10": 0.03}}, {"quantity": "reaction energy", "definition": "The energy of the path's end less that of the reactants apart. It's negative where the step releases energy. The product is the minimum in which this path ends, and may not be the lowest.", "eV": {"r²SCAN+rVV10": -0.69, "HSE06-D3(BJ)": -0.68, "rev-vdW-DF2": -0.63, "RPBE": 0.08, "ωB97M-V on a cluster": -0.81}, "agreement": "The slab's 3 methods with dispersion agree on the sign, and span 0.06 eV, or 9% of r²SCAN+rVV10's value. RPBE, without dispersion, has the opposite sign to r²SCAN+rVV10.", "zero_point_term_to_add_eV": {"r²SCAN+rVV10": 0.08}}], "rate_constants": {"about": "log₁₀ of rates in s⁻¹ over one saddle at one site, by harmonic transition-state theory. Each takes its method's energies, and r²SCAN+rVV10's quantum vibrations of the atoms that the zero-point terms cover, with those under 50 cm⁻¹ raised to that. The spread is that of the methods with dispersion. It isn't the whole error, since tunnelling, other paths, anharmonic motion and the other atoms' entropy are left out. None is given where a barrier is too low for the theory, or from a molecule that the method binds by under 3kT. They haven't been checked against measurements, and aren't rates of growth or etching.", "tables": [{"of": "From the gas over the saddle. It's for a free site and an ideal gas at 1 Torr, and holds while adsorbed molecules mostly desorb again. None is given where they would mostly fill the site.", "rates": [{"celsius": 25, "log10_per_second": {"r²SCAN+rVV10": -14.7, "HSE06-D3(BJ)": -16.6, "rev-vdW-DF2": -13.0, "RPBE": -23.2, "ωB97M-V on a cluster": -18.5}, "spread_in_decades": 5.5}, {"celsius": 250, "log10_per_second": {"r²SCAN+rVV10": -7.2, "HSE06-D3(BJ)": -8.3, "rev-vdW-DF2": -6.2, "RPBE": -12.0, "ωB97M-V on a cluster": -9.3}, "spread_in_decades": 3.1}, {"celsius": 600, "log10_per_second": {"r²SCAN+rVV10": -3.0, "HSE06-D3(BJ)": -3.7, "rev-vdW-DF2": -2.5, "RPBE": -5.9, "ωB97M-V on a cluster": -4.3}, "spread_in_decades": 1.8}]}, {"of": "From the path's start over the saddle. The molecule can desorb instead, so this doesn't rank gases by how readily they react.", "rates": [{"celsius": 25, "log10_per_second": {"r²SCAN+rVV10": -7.8, "HSE06-D3(BJ)": -10.2, "rev-vdW-DF2": -6.3, "RPBE": null, "ωB97M-V on a cluster": -11.4}, "spread_in_decades": 5.1}, {"celsius": 250, "log10_per_second": {"r²SCAN+rVV10": null, "HSE06-D3(BJ)": -0.8, "rev-vdW-DF2": 1.4, "RPBE": null, "ωB97M-V on a cluster": null}}]}, {"of": "Backwards from the path's end over the saddle.", "rates": [{"celsius": 25, "log10_per_second": {"r²SCAN+rVV10": -15.1, "HSE06-D3(BJ)": -17.0, "rev-vdW-DF2": -12.6, "RPBE": -10.6, "ωB97M-V on a cluster": -21.1}, "spread_in_decades": 8.5}, {"celsius": 250, "log10_per_second": {"r²SCAN+rVV10": -3.0, "HSE06-D3(BJ)": -4.1, "rev-vdW-DF2": -1.6, "RPBE": -0.4, "ωB97M-V on a cluster": -6.4}, "spread_in_decades": 4.8}, {"celsius": 600, "log10_per_second": {"r²SCAN+rVV10": 3.5, "HSE06-D3(BJ)": 2.8, "rev-vdW-DF2": 4.4, "RPBE": 5.0, "ωB97M-V on a cluster": 1.4}, "spread_in_decades": 3.0}]}]}, "notes": ["A separate search over sites and conformers found no product of this equation alone that lies more than 0.05 eV below this path's."], "states": {"about": "All of these are r²SCAN+rVV10's, unless a key names another method. An atom's number is its place in the cell, and a bonded neighbour is any atom within about 1.3 times the sum of the covalent radii, which at a saddle can be a mere contact. Energies count from the surface before the step, with any arriving gas far away. An imaginary wavenumber is from DFT's curvature along a direction that the optimiser's model gave, so its size is roughly a lower limit. Stiff vibrations are the harmonic ones above 1300 cm⁻¹, of the atoms around the reacting bonds alone. A slab's gap and edges are those of the whole thin slab at its k-points, surface states and underside included, so they aren't the material's own. Those points omit Γ, so they can overstate even the slab's gap, and serve only to compare states. Where a molecule has no bound empty level, its LUMO is a state of its box. The dipole is the whole cell's, and is positive where its positive end is on top. Bader's charges are left out where their basins were doubtful, and on a slab with covalent bonds between like atoms, where their signs can mislead. Hirshfeld's are on another scale, and are usually several times smaller. ", "in_order": [{"state": "the surface before the step", "is": "a minimum", "lengths_Å": {"Si49–Si52": 2.41}, "stiff_vibrations_per_cm": [1434, 1437, 2144, 3012, 3097, 3103], "bonded_neighbours_Å": {"Si49": "C80 1.88, Si41 2.36, Si48 2.36, Si52 2.41", "Si52": "H75 1.49, Si44 2.35, Si43 2.35, Si49 2.41"}, "hirshfeld_charges_e": {"Si49": 0.12, "Si52": 0.07}, "gap_eV": {"r²SCAN+rVV10": 1.68, "HSE06-D3(BJ)": 2.11}, "band_edges_from_the_vacuum_eV": {"r²SCAN+rVV10": {"highest_filled": -5.09, "lowest_empty": -3.41}, "HSE06-D3(BJ)": {"highest_filled": -5.35, "lowest_empty": -3.24}}, "dipole_e_Å": 0.15}, {"state": "the arriving gas", "is": "a molecule of HCl", "lengths_Å": {"Cl84–H85": 1.28}, "stiff_vibrations_per_cm": [2979], "bonded_neighbours_Å": {"Cl84": "H85 1.28", "H85": "Cl84 1.28"}, "hirshfeld_charges_e": {"Cl84": -0.11, "H85": 0.11}, "homo_lumo_gap_eV": {"r²SCAN+rVV10": 7.79, "HSE06-D3(BJ)": 8.3}}, {"state": "the path's start", "is": "a minimum", "energy_eV": -0.16, "lengths_Å": {"Si49–Cl84": 4.48, "Si52–H85": 2.94, "Cl84–H85": 1.29, "Si49–Si52": 2.42}, "stiff_vibrations_per_cm": [1431, 1435, 2073, 2808, 3014, 3097, 3114], "bonded_neighbours_Å": {"Si49": "C80 1.88, Si48 2.36, Si41 2.36, Si52 2.42", "Si52": "H75 1.51, Si43 2.35, Si44 2.36, Si49 2.42", "Cl84": "H85 1.29", "H85": "Cl84 1.29"}, "hirshfeld_charges_e": {"Si49": 0.12, "Si52": 0.07, "Cl84": -0.08, "H85": 0.09}, "gap_eV": {"r²SCAN+rVV10": 1.68, "HSE06-D3(BJ)": 2.11}, "dipole_e_Å": -0.03}, {"state": "the saddle", "is": "a saddle", "energy_eV": 1.05, "lengths_Å": {"Si49–Cl84": 3.2, "Si52–H85": 1.72, "Cl84–H85": 1.89, "Si49–Si52": 2.9}, "angles_deg": {"H85–Cl84–Si49": 27, "Si52–Si49–Cl84": 62, "Cl84–H85–Si52": 121, "Si49–Si52–H85": 33}, "imaginary_wavenumber_per_cm": 621, "stiff_vibrations_per_cm": [1407, 1423, 1472, 2202, 3011, 3099, 3135], "bonded_neighbours_Å": {"Si49": "H85 1.74, C80 1.87, Si48 2.35, Si41 2.36, Si52 2.90", "Si52": "H75 1.48, H85 1.72, Si43 2.35, Si44 2.35, Si49 2.90", "Cl84": "none", "H85": "Si52 1.72, Si49 1.74"}, "hirshfeld_charges_e": {"Si49": 0.2, "Si52": 0.15, "Cl84": -0.24, "H85": -0.03}, "gap_eV": {"r²SCAN+rVV10": 1.73, "HSE06-D3(BJ)": 2.16}, "dipole_e_Å": -0.32}, {"state": "the path's end", "is": "a minimum", "energy_eV": -0.69, "lengths_Å": {"Si49–Cl84": 2.09, "Si52–H85": 1.48, "Cl84–H85": 2.66, "Si49–Si52": 4.4}, "stiff_vibrations_per_cm": [1423, 1429, 2137, 2220, 3021, 3104, 3130], "bonded_neighbours_Å": {"Si49": "C80 1.86, Cl84 2.09, Si48 2.35, Si41 2.35", "Si52": "H85 1.48, H75 1.49, Si44 2.35, Si43 2.35", "Cl84": "Si49 2.09", "H85": "Si52 1.48"}, "hirshfeld_charges_e": {"Si49": 0.2, "Si52": 0.11, "Cl84": -0.06, "H85": -0.07}, "gap_eV": {"r²SCAN+rVV10": 1.73, "HSE06-D3(BJ)": 2.16}, "dipole_e_Å": 0.05}]}, "structures": {"about": "Positions in Å of the reacting groups and the atoms that hold them, with the vacuum along +z. The minima and saddles are r²SCAN+rVV10's. The slab is periodic in its plane, so two bonded atoms may be printed a cell apart.", "the path's start": "Si41 4.15 6.71 13.73; Si43 3.99 1.43 13.72; Si44 6.72 4.16 13.73; Si48 1.44 4.00 13.71; Si49 3.20 4.95 14.97; Si52 4.91 3.24 14.92; H75 5.29 2.82 16.31; C80 2.65 5.45 16.70; Cl84 5.89 4.93 18.55; H85 5.70 4.04 17.64", "the saddle": "Si41 4.17 6.74 13.77; Si43 3.96 1.42 13.67; Si44 6.75 4.17 13.77; Si48 1.43 3.96 13.67; Si49 3.01 5.10 14.99; Si52 5.06 3.05 14.96; H75 5.42 2.46 16.27; C80 2.18 5.59 16.60; Cl84 5.39 5.31 17.12; H85 4.41 4.41 15.77", "the path's end": "Si41 4.10 6.78 13.74; Si43 4.03 1.38 13.74; Si44 6.77 4.12 13.75; Si48 1.41 4.01 13.73; Si49 2.69 5.45 15.08; Si52 5.80 2.34 14.94; H75 6.85 1.30 14.71; C80 1.55 6.29 16.29; Cl84 3.96 4.42 16.38; H85 5.71 2.41 16.42"}, "run_times": ["relaxations with the learned potential PET-MAD and D3(BJ) (83 atoms): 53 s on 8 vCPUs (AMD EPYC).", "search for the step's paths with the learned potential PET-MAD and D3(BJ) (85 atoms): 2,583 s on 16 vCPUs (AMD EPYC).", "starts for a second search with the learned potential PET-MAD and D3(BJ) (85 atoms): 153 s on 8 vCPUs (AMD EPYC).", "searches for saddles and their ends with a learned potential, and not DFT (85 atoms): 78 s on one shared H100.", "search for the lowest product with the learned potential PET-MAD and D3(BJ) (85 atoms): 179 s on 16 vCPUs (Intel Xeon).", "first guesses at the step's saddles with the learned potential PET-MAD and D3(BJ) (85 atoms): 201 s on 16 vCPUs (AMD EPYC).", "relaxations with a learned potential, and not DFT (85 atoms): 22 s on one shared H100.", "checks of the proposed structures with the learned potential PET-MAD and D3(BJ) (85 atoms): 23 s on 8 vCPUs (AMD EPYC).", "single points of a molecule or a capped cluster in HSE06-D3(BJ), ωB97M-V, r²SCAN+rVV10, in a triple-zeta basis, in PySCF, 4 runs (26 to 28 atoms): 278 to 372 s each on 16 vCPUs (AMD EPYC).", "single points of a molecule or a capped cluster in HSE06-D3(BJ), ωB97M-V, r²SCAN+rVV10, in a triple-zeta basis, in PySCF (2 atoms): 6 s on 8 vCPUs (AMD EPYC)."]}